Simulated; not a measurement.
{"material": "Sc₃Si₅ on InAs(001)", "family": "semiconductors under one contact", "design": {"semiconductor": "InAs", "face": "(001)", "contact": "Sc3Si5"}, "name": "Sc₃Si₅ on InAs(001)", "semiconductor": "InAs", "semiconductor_face": "(001)", "contact": "Sc3Si5", "contact_structure": "AlB₂ type with ordered vacancies", "contact_space_group": "P-62m", "spin": "none, so any magnetic order is left out", "terminating_element": null, "segregated_element": null, "method": "Periodic cells of alternating semiconductor and contact, each with two interfaces and its own orientation of the contact, which takes the strain. The learned potential PET-MAD chose each cell's endings and arrangement. Our DFT code then relaxed all but the semiconductor's middle in r²SCAN (PAW, 480 eV). A barrier joins r²SCAN's Fermi level to the bulk's HSE06 band edges through the electrostatic potential in that middle, with spin–orbit coupling in the valence edge. It and the interface energy are means of the cell's two interfaces. The interface energy is against the bulk semiconductor and the strained contact, whose strain energy is the learned potential's, at the chemical potentials given, which are in the middle of any range that is left free, and against the pure element for any added atoms. That with no reservoir has each cell at the potentials that favour it least, of those that the two crystals allow. A relaxation has settled once its forces are under 0.12 eV/Å and the next step promises under 0.03 eV, or once they are under 0.35 eV/Å and two steps have gained under 0.03 eV.", "check_against_measurements": {"summary": "The calculated electron barriers were compared with 84 published values, for cleanly laid metals and a few silicides on 16 semiconductors, and their difference between two semiconductors under one contact was 0.42 eV off (root mean square), or 0.38 eV without two partly finished cases. Diamond, SiC, GaN and ZnO were then set aside, as their barriers had been 0.6 to 1.2 eV off in separate checks of changing the contact, and on the other eleven it was 0.30 eV off, against 0.58 eV for predicting none, with barriers that were 0.16 eV too low on average, and nearly 0.4 eV on ZnS, ZnTe and CdTe. The difference between two contacts on one III–V crystal was worse than predicting none, and so was that between two nitrides or other such compounds on Si or Ge. On Ge, counting a later comparison, six of the seven contacts that were calculated under 0.35 eV measure 0.49 to 0.60. The ordered alloys, InAs, GaSb, AlSb, AlP, BP, BAs, BeTe, CdSe, the polar faces of CdS, compound contacts on any of these but Si and Ge, hole barriers, interface energies and the effect of changing the face are unchecked.", "properties": {"electron barrier": {"bar": "missed, with an error in a change of 0.42 eV, against a bar of 0.40 and 1.50 for predicting no change, once two partly finished cases are counted", "least_change_taken_as_resolved": "0.45 eV"}}, "failed": {"a barrier's change between two contacts on one III–V crystal": "an error in a change of 0.22 eV, against a bar of 0.40 and 0.17 for predicting no change", "a barrier's change between two nitrides or other such compounds on Si or Ge": "an error in a change of 0.36 eV, against a bar of 0.40 and 0.26 for predicting no change"}}, "notes": ["with one cell, the barrier is that of the arrangement found, and another search could give a different one", "arsenic's chemical potential is against its layers as r²SCAN relaxed them, which lie much further apart than in grey arsenic", "every interface is clean and at 0 K; the search lets the outer 3 to 4 Å of each crystal mix, which for a reactive metal can take up most or all of the contact, as that may be only 11 Å thick", "the search is short and can miss the lowest arrangement, and the barriers have no image lowering or band bending", "the k-mesh is shifted to leave out the zone's centre, so states at a band's very edge aren't sampled; a negative barrier means that the Fermi level lies in the band, and its size is rough", "VASP supplied the band edges' small steps from the k-mesh to the true extrema, and the spin–orbit shift"], "caution": "Some of these results are doubtful; see the notes after them.", "electron_barrier_eV": -0.65, "hole_barrier_eV": 0.9, "hse06_band_gap_eV": 0.25, "interface_energy_J_per_m2": 0.13, "interface_energy_with_no_reservoir_J_per_m2": 0.87, "values_are": "means over the cells", "cells_without_a_result": 0, "barrier_standard_error_eV": 0.14, "barrier_standard_error_is": "from the 0.14 eV by which such a contact's cells usually scatter", "chemical_potentials_against_the_elements_eV": {"In": -0.39, "As": -0.39, "Sc": -0.86, "Si": -0.51}, "cells": [{"contact_face": "(10-10)", "contact_strains_percent": [4.8, -3.1], "area_angstrom2": 74.6, "formula": "As32In28Sc29Si38", "electron_barrier_eV": -0.65, "hole_barrier_eV": 0.9, "interface_energy_J_per_m2": 0.13, "k_mesh": [4, 2, 1], "largest_force_eV_per_angstrom": 0.083, "relaxation_settled": true, "thickest_mixed_layer_angstrom": 0.1, "contact_atoms": 67, "contact_atoms_over_3.6_angstrom_from_the_semiconductors": 45, "structure_from_the_learned_potential": {"lattice_angstrom": [[4.319, 4.319, 0.0], [-8.638, 8.638, 0.0], [-1.962, 4.679, 38.893]], "species": ["Si", "Si", "Sc", "Si", "Sc", "Si", "Sc", "Si", "Si", "Sc", "Sc", "Sc", "Si", "Sc", "As", "As", "As", "As", "In", "In", "In", "In", "As", "As", "As", "As", "In", "In", "In", "In", "As", "As", "As", "As", "In", "In", "In", "In", "As", "As", "As", "As", "In", "In", "In", "In", "As", "As", "As", "As", "In", "In", "In", "In", "As", "As", "As", "As", "In", "In", "In", "In", "As", "As", "As", "As", "In", "In", "In", "In", "As", "As", "As", "As", "Si", "Sc", "Sc", "Sc", "Sc", "Si", "Si", "Si", "Si", "Si", "Si", "Sc", "Sc", "Sc", "Sc", "Sc", "Sc", "Si", "Si", "Si", "Si", "Si", "Si", "Sc", "Sc", "Sc", "Si", "Si", "Si", "Si", "Si", "Si", "Si", "Si", "Si", "Sc", "Sc", "Sc", "Sc", "Sc", "Sc", "Si", "Si", "Si", "Si", "Si", "Si", "Sc", "Sc", "Sc", "Si", "Si", "Si"], "cartesian_positions_angstrom": [[1.029, 3.231, -13.575], [-4.767, 8.929, -13.08], [0.834, 5.921, -13.486], [-1.896, 6.017, -13.042], [-4.812, 11.673, -13.35], [-0.604, 1.532, -13.225], [-2.039, 8.818, -13.21], [-6.433, 7.284, -12.846], [-3.604, 4.314, -12.861], [-1.23, 3.594, -11.719], [-7.007, 9.93, -11.577], [-4.164, 6.62, -11.252], [1.214, 4.471, -11.001], [-0.34, 6.885, -10.762], [3.289, 3.463, -10.695], [-2.164, 8.715, -10.227], [-6.109, 8.111, -9.919], [-2.59, 4.712, -9.817], [-0.137, 4.329, -8.577], [-8.34, 8.508, -8.488], [-4.156, 8.796, -8.409], [-0.311, 8.761, -8.174], [0.012, 2.14, -7.053], [-0.025, 6.44, -6.926], [-4.32, 6.623, -6.811], [-4.296, 10.839, -6.824], [-6.478, 6.478, -5.344], [2.16, 2.16, -5.344], [-2.16, 2.16, -5.344], [-2.16, 6.478, -5.344], [-6.478, 8.638, -3.818], [2.16, 4.319, -3.818], [-2.16, 4.319, -3.818], [-2.16, 8.638, -3.818], [-4.319, 4.319, -2.29], [-4.319, 8.638, -2.29], [4.319, 4.319, -2.29], [0.0, 4.319, -2.29], [-4.319, 6.478, -0.764], [-4.319, 10.797, -0.764], [0.0, 2.16, -0.764], [0.0, 6.478, -0.764], [-2.16, 2.16, 0.764], [-2.16, 6.478, 0.764], [-6.478, 6.478, 0.764], [2.16, 2.16, 0.764], [-2.16, 4.319, 2.29], [-2.16, 8.638, 2.29], [-6.478, 8.638, 2.29], [2.16, 4.319, 2.29], [4.319, 4.319, 3.818], [0.0, 4.319, 3.818], [0.0, 8.638, 3.818], [-4.319, 8.638, 3.818], [0.0, 2.16, 5.344], [0.0, 6.478, 5.344], [-4.319, 6.478, 5.344], [-4.319, 10.797, 5.344], [-6.488, 6.417, 6.834], [2.151, 2.185, 6.85], [2.155, 6.52, 6.913], [-2.139, 6.52, 6.807], [-6.549, 8.597, 8.325], [-2.096, 4.449, 8.385], [-2.117, 8.605, 8.427], [2.055, 4.293, 8.485], [-4.371, 8.412, 9.758], [-4.378, 12.751, 9.857], [-4.241, 4.518, 9.918], [-0.065, 4.446, 10.111], [-4.361, 10.496, 11.355], [0.807, 6.772, 11.373], [-4.515, 6.524, 11.697], [0.212, 1.235, 12.191], [-1.317, 3.013, 12.165], [-6.788, 7.803, 12.433], [-3.268, 8.508, 13.045], [2.465, 2.673, 13.152], [-0.463, 5.414, 13.202], [-0.947, 7.868, 14.438], [1.922, 4.996, 14.528], [-3.78, 10.777, 14.527], [-5.485, 9.051, 14.651], [-2.612, 6.213, 14.695], [0.293, 3.305, 14.846], [-2.47, 3.443, 14.944], [-5.327, 6.302, 14.992], [0.392, 0.573, 15.069], [-0.305, 5.594, 16.544], [-3.188, 8.466, 16.526], [2.566, 2.745, 16.575], [2.56, 5.611, 16.7], [-0.353, 8.44, 16.645], [-3.204, 11.328, 16.706], [-0.112, 2.911, 17.263], [-3.041, 5.74, 17.039], [-5.89, 8.664, 17.1], [-2.602, 3.294, 18.48], [-5.501, 6.201, 18.473], [0.251, 0.396, 18.538], [1.493, 4.565, 18.503], [-1.424, 7.372, 18.435], [-4.279, 10.233, 18.488], [-0.265, 2.789, 19.966], [-3.043, 5.753, 19.727], [-5.997, 8.536, 19.944], [2.428, 5.448, 20.58], [-0.343, 8.45, 20.267], [-3.335, 11.232, 20.55], [-0.351, 5.626, 20.309], [-3.171, 8.447, 20.312], [2.522, 2.68, 20.233], [-2.395, 3.453, 21.966], [-5.336, 6.404, 21.954], [0.481, 0.642, 21.996], [0.726, 3.739, 22.024], [-2.485, 6.292, 21.99], [-5.056, 9.536, 22.027], [2.34, 5.371, 23.437], [-0.855, 7.921, 22.542], [-3.449, 11.118, 23.451], [-0.401, 5.51, 23.91], [-3.277, 8.361, 23.849], [2.484, 2.68, 24.017], [-0.32, 2.675, 23.843], [-3.559, 5.208, 23.782], [-6.158, 8.478, 23.824]]}, "structure_relaxed_in_r2scan": {"lattice_angstrom": [[4.319, 4.319, 0.0], [-8.638, 8.638, 0.0], [-1.994, 4.683, 38.839]], "species": ["Si", "Si", "Sc", "Si", "Sc", "Si", "Sc", "Si", "Si", "Sc", "Sc", "Sc", "Si", "Sc", "As", "As", "As", "As", "In", "In", "In", "In", "As", "As", "As", "As", "In", "In", "In", "In", "As", "As", "As", "As", "In", "In", "In", "In", "As", "As", "As", "As", "In", "In", "In", "In", "As", "As", "As", "As", "In", "In", "In", "In", "As", "As", "As", "As", "In", "In", "In", "In", "As", "As", "As", "As", "In", "In", "In", "In", "As", "As", "As", "As", "Si", "Sc", "Sc", "Sc", "Sc", "Si", "Si", "Si", "Si", "Si", "Si", "Sc", "Sc", "Sc", "Sc", "Sc", "Sc", "Si", "Si", "Si", "Si", "Si", "Si", "Sc", "Sc", "Sc", "Si", "Si", "Si", "Si", "Si", "Si", "Si", "Si", "Si", "Sc", "Sc", "Sc", "Sc", "Sc", "Sc", "Si", "Si", "Si", "Si", "Si", "Si", "Sc", "Sc", "Sc", "Si", "Si", "Si"], "cartesian_positions_angstrom": [[1.016, 3.188, -13.636], [-4.768, 8.903, -13.044], [0.835, 5.89, -13.484], [-1.9, 5.995, -13.035], [-4.817, 11.653, -13.341], [-0.618, 1.509, -13.128], [-2.042, 8.796, -13.178], [-6.449, 7.272, -12.821], [-3.601, 4.301, -12.846], [-1.203, 3.602, -11.722], [-6.989, 9.902, -11.554], [-4.171, 6.612, -11.212], [1.251, 4.505, -10.994], [-0.304, 6.907, -10.747], [3.252, 3.365, -10.651], [-2.158, 8.73, -10.216], [-6.132, 8.029, -9.856], [-2.581, 4.739, -9.805], [-0.085, 4.323, -8.622], [-8.368, 8.53, -8.502], [-4.168, 8.846, -8.444], [-0.301, 8.783, -8.162], [0.007, 2.148, -7.024], [-0.023, 6.445, -6.918], [-4.321, 6.659, -6.8], [-4.299, 10.862, -6.804], [-6.478, 6.478, -5.344], [2.16, 2.16, -5.344], [-2.16, 2.16, -5.344], [-2.16, 6.478, -5.344], [-6.478, 8.638, -3.818], [2.16, 4.319, -3.818], [-2.16, 4.319, -3.818], [-2.16, 8.638, -3.818], [-4.319, 4.319, -2.29], [-4.319, 8.638, -2.29], [4.319, 4.319, -2.29], [0.0, 4.319, -2.29], [-4.319, 6.478, -0.764], [-4.319, 10.797, -0.764], [0.0, 2.16, -0.764], [0.0, 6.478, -0.764], [-2.16, 2.16, 0.764], [-2.16, 6.478, 0.764], [-6.478, 6.478, 0.764], [2.16, 2.16, 0.764], [-2.16, 4.319, 2.29], [-2.16, 8.638, 2.29], [-6.478, 8.638, 2.29], [2.16, 4.319, 2.29], [4.319, 4.319, 3.818], [0.0, 4.319, 3.818], [0.0, 8.638, 3.818], [-4.319, 8.638, 3.818], [0.0, 2.16, 5.344], [0.0, 6.478, 5.344], [-4.319, 6.478, 5.344], [-4.319, 10.797, 5.344], [-6.49, 6.439, 6.859], [2.156, 2.184, 6.871], [2.154, 6.514, 6.929], [-2.139, 6.511, 6.824], [-6.548, 8.616, 8.342], [-2.097, 4.434, 8.381], [-2.109, 8.61, 8.408], [2.066, 4.299, 8.475], [-4.357, 8.395, 9.774], [-4.375, 12.76, 9.904], [-4.246, 4.492, 9.929], [-0.058, 4.394, 10.132], [-4.373, 10.481, 11.359], [0.788, 6.713, 11.322], [-4.49, 6.503, 11.665], [0.171, 1.213, 12.264], [-1.366, 3.012, 12.132], [-6.781, 7.776, 12.412], [-3.272, 8.452, 13.088], [2.434, 2.685, 13.166], [-0.463, 5.398, 13.23], [-0.966, 7.87, 14.502], [1.908, 4.983, 14.555], [-3.778, 10.78, 14.53], [-5.469, 9.058, 14.652], [-2.604, 6.19, 14.724], [0.29, 3.319, 14.886], [-2.467, 3.447, 14.964], [-5.316, 6.317, 15.066], [0.4, 0.592, 15.096], [-0.293, 5.611, 16.529], [-3.17, 8.476, 16.519], [2.574, 2.781, 16.528], [2.586, 5.649, 16.701], [-0.34, 8.461, 16.686], [-3.197, 11.339, 16.708], [-0.077, 2.936, 17.323], [-3.026, 5.752, 17.089], [-5.889, 8.665, 17.101], [-2.61, 3.292, 18.475], [-5.51, 6.193, 18.481], [0.238, 0.39, 18.525], [1.534, 4.624, 18.503], [-1.413, 7.4, 18.459], [-4.248, 10.276, 18.498], [-0.27, 2.792, 19.96], [-3.031, 5.763, 19.718], [-5.996, 8.553, 19.913], [2.434, 5.438, 20.59], [-0.33, 8.459, 20.28], [-3.355, 11.247, 20.537], [-0.337, 5.644, 20.331], [-3.152, 8.461, 20.34], [2.501, 2.683, 20.204], [-2.387, 3.454, 21.958], [-5.35, 6.412, 21.932], [0.474, 0.653, 21.988], [0.693, 3.692, 22.015], [-2.476, 6.303, 21.968], [-5.127, 9.501, 21.998], [2.321, 5.346, 23.415], [-0.851, 7.933, 22.558], [-3.48, 11.103, 23.405], [-0.412, 5.476, 23.901], [-3.32, 8.343, 23.827], [2.437, 2.66, 24.042], [-0.353, 2.652, 23.826], [-3.535, 5.24, 23.747], [-6.194, 8.455, 23.804]]}}], "notes_on_the_results": {"notes": ["in cell 1 the two interfaces together are rich in the semiconductor's anions, as the search could choose among a face's endings and add atoms; a real contact with fewer to draw on could have another barrier", "at electron barriers under 0.11 eV the Fermi level is inside r²SCAN's own conduction band, whose electrons may hold the barrier up", "the search could add or remove atoms at the chemical potentials given, as if from a reservoir, and the interface energy includes what that gained; had the two crystals been their only source, with pure elements left over, the same cells would give 0.87 J/m², or less if those elements reacted in turn"]}, "run_times": ["structure search with the learned potential PET-MAD (127 atoms): 456 s on 16 vCPUs (Intel Xeon).", "r²SCAN relaxation in our DFT code (127 atoms): 100 s on 16 vCPUs (AMD EPYC).", "r²SCAN single point in our DFT code (127 atoms): 420 s on 16 vCPUs (Intel Xeon)."]}